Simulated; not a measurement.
{"formula": "V2CrRh9", "space_group": "P4/mmm", "property": "magnetocrystalline anisotropy and orbital moments", "method": {"name": "r²SCAN with spin–orbit coupling, in the projected form, by second variation, summed by tetrahedra", "program": "dft", "known_error": "On 20 ferromagnetic metals in our tests, given their measured structures and orders, it had the measured easy direction for 16 and the anisotropy constant within a factor of two for 10, but another order can reverse its sign. r²SCAN has no unique form for spins that can tilt. On 60 random magnets with small cells, in the DFT code but with smearing, older PAW data and coarser k-meshes, the spin–orbit part in its multicollinear form, which we trust less, differed from the projected form's by a median of 21%, and had the other sign for 6. In the projected form, second variation came within 10% of self-consistent runs for 56 of the 58 of those that had both."}, "notes": ["The anisotropy is for 0 K, and includes the dipolar energy. We haven't tested the orbital moments against measurements.", "An element's sites are numbered as they come in the structure.", "The remaining notes are on the crystal's structure and ground state.", "r²SCAN puts the magnetic metals Cr, Fe and Co too low in energy beside many of their compounds, so one that has been made can seem unstable, most of all where that element is among its competing phases.", "r²SCAN can give a metal moments that are too large, or that the real one lacks, and can choose the wrong order."], "caution": "The crystal's structure or ground state is in some doubt; see the notes after the results.", "values": {"anisotropy_constant_MJ_per_m3": 0.15, "anisotropy_energy_meV_per_magnetic_atom": 0.15, "easy_axis": "c", "direction_is_clear_of_the_k_point_error": true, "spin_magnetisation_T": 0.13, "orbital_moments_μB": {"spins along c": {"V": -0.006, "Cr": 0.003, "Rh1": 0.034, "Rh2": 0.003, "Rh3": 0.006, "Rh4": 0.018}, "spins along a": {"V": -0.008, "Cr": -0.007, "Rh1": 0.028, "Rh2": 0.003, "Rh3": 0.006, "Rh4": 0.02}}}, "structure": {"cell": {"a": 3.779, "c": 11.328}, "sites": [["V", "2g", 0, 0, 0.3318], ["Cr", "1a", 0, 0, 0], ["Rh", "1c", 0.5, 0.5, 0], ["Rh", "2e", 0, 0.5, 0.5], ["Rh", "2h", 0.5, 0.5, 0.3344], ["Rh", "4i", 0, 0.5, 0.1692]], "relaxed_in": "r²SCAN", "starting_structure": "a calculated one from the Alexandria database"}, "ground_state": {"method": "r²SCAN", "program": "dft", "energy_above_hull_meV_per_atom": 14, "magnetic_order": "ferromagnetic", "kind_of_order_is_decided_in_this_method": false}, "notes_on_the_results": {"notes": ["Spin–orbit coupling is added to the collinear state by second variation. In r²SCAN the spin moments within atomic spheres are V 0.12, Cr 2.68, Rh1 −0.21, Rh2 −0.04, Rh3 −0.08, Rh4 −0.18 μB.", "The easy axis is c. Spins at right angles to it, along a, cost 0.152 meV per magnetic atom more, so K = 0.151 MJ/m³, to within about 0.023 from the k-points and how they are summed.", "In meV per magnetic atom, the energy along a less that along c is made of +0.161 from spin–orbit coupling in second variation with smearing, +0.017 from removing the smearing and −0.026 from the dipolar fields between the atoms (without a sample's shape). Half the change in each element's spin–orbit energy is V −0.001, Cr −0.084, Rh +0.245. That splits what two elements cause together equally between them, and would add up to the first part if second order were exact.", "Orbital moments are means over a site's atoms, projected on orthogonalised (Löwdin) atomic orbitals, in second variation, and positive where parallel to the atom's spin.", "The anisotropy field 2|K|/M would be 2.84 T and the hardness 3.26, but no field, magnetic hardness or energy product is given as a value where μ₀M is under 0.2 T.", "The dipolar part is summed over the spin density of the run without spin–orbit coupling. It leaves out each atom's field on itself, taking an atom to be all the points that lie nearest to it.", "In its projected form, r²SCAN sees the spin density only along the direction that is being tested, so a tilt of the spins away from that direction has no exchange field.", "The finest k-mesh has 2,304 points. The directions' energies are summed on it by tetrahedra, which have no smearing but converge more slowly with the k-mesh. The density, the spin and orbital moments and the elements' shares have a Gaussian smearing of 0.1 eV. The PAW data and the cutoff, of 528 eV, are the defaults of the DFT code.", "The remaining notes are on the crystal's structure and ground state.", "The magnetic order is undecided, since the lowest states are too close to rank with confidence."]}, "run_times": {"this_property": ["r²SCAN single point (12 atoms, 288 k-points, spin-polarised): 32 s on 4 vCPUs (Intel Xeon).", "NumPy and SciPy, dipolar sum over the spin density: 7 s on 4 vCPUs (Intel Xeon).", "r²SCAN single point with force-theorem magnetic anisotropy, continued from the converged state (12 atoms, 288 k-points, 2,304-point k-mesh for the non-self-consistent bands, spin-polarised): 5.7 min on 4 vCPUs (Intel Xeon).", "Together these used 26 vCPU-minutes."]}}